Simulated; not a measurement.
{"formula": "Ca5Sn4", "space_group": "C2/m", "property": "electric field gradients and quadrupole couplings", "method": {"name": "r²SCAN", "program": "dft", "known_error": "In our tests on 74 crystals, 83 quadrupole couplings of various elements lay typically 10% from the measured ones, and within 25% four times in five, though small ones can be far off."}, "notes": ["The gradients are for atoms at rest. Vzz is the tensor's principal value of largest size. A coupling is the size of eQVzz/h, for the isotope's tabulated quadrupole moment Q (Stone, IAEA, INDC(NDS)-0833, 2021). A site's number counts its element's sites in the structure's order.", "Spin–orbit coupling is left out, which can move the gradients at and beside Sn. In our tests it moved some heavy elements' by next to nothing, and Bi's in Bi₂Se₃ by over half."], "caution": "Some of these results are doubtful; see the notes after them.", "structure": {"cell": {"a": 11.394, "b": 4.889, "c": 10.759, "beta": 111.93}, "sites": [["Ca", "2a", 0, 0, 0], ["Ca", "4i", 0.0923, 0, 0.3903], ["Ca", "4i", 0.2439, 0, 0.828], ["Sn", "4i", 0.3749, 0, 0.3889], ["Sn", "4i", 0.4506, 0, 0.1583]], "relaxed_in": "r²SCAN", "starting_structure": "a calculated one from the Alexandria database"}, "values": {"sites": {"Ca1": {"Vzz_1e21_V_per_m2": 6.06, "asymmetry": 0.15, "Vzz_axis": "at 89° to its shortest bond (to Sn)", "isotope": "43Ca", "quadrupole_coupling_size_MHz": 5.98, "highest_NQR_line_MHz": 1.28}, "Ca2": {"Vzz_1e21_V_per_m2": -0.61, "asymmetry": 0.51, "Vzz_axis": "along c", "isotope": "43Ca", "quadrupole_coupling_size_MHz": 0.598, "highest_NQR_line_MHz": 0.125}, "Ca3": {"Vzz_1e21_V_per_m2": 0.87, "asymmetry": 0.2, "Vzz_axis": "along b", "isotope": "43Ca", "quadrupole_coupling_size_MHz": 0.861, "highest_NQR_line_MHz": 0.184}, "Sn1": {"Vzz_1e21_V_per_m2": -17.7, "asymmetry": 0.63}, "Sn2": {"Vzz_1e21_V_per_m2": 17.2, "asymmetry": 0.58}}}, "ground_state": {"method": "r²SCAN", "program": "dft", "energy_above_hull_meV_per_atom": 23, "magnetic_order": "none"}, "notes_on_the_results": {"notes": ["At Sn1 and Sn2, a coarser mesh of k-points may change the gradient by up to a quarter, or by 0.04 × 10²¹ V/m² where it is small."]}, "run_times": {"this_property": ["r²SCAN single point with electric field gradients, 2 runs (9 atoms): 22 s (675 k-points) and 33 s (1,512 k-points) on 16 vCPUs."]}}